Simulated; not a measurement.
{"formula": "ScMg3In", "space_group": "R3m", "property": "relaxed structure and formation energy", "method": {"name": "r²SCAN", "program": "dft", "known_error": "On alloys and other crystals with few anions or none in our tests, it missed measured formation enthalpies by 0.05 eV per atom and volumes by 1.5% on average. Its competing phases and elements may have used any of our builds. Put on one zero, their energies agreed within 0.13 meV per atom in nine of ten, but about one magnetic run in fifty ended in another state."}, "notes": ["The hull is built from a list of measured and predicted phases of these elements, in the same method. Most of those were relaxed by a learned potential and then loosely by DFT, which in a few left the potential's cell as it was.", "In our tests the cohesive energies of 22 transition metals missed by 0.4 eV per atom on average, and a compound carries its elements' errors in proportion.", "The states at the Fermi level are averaged over about 0.1 eV.", "A label such as Mg1 counts that element's sites, in the structure's order.", "The formation energy is relative to hcp Sc (ferromagnetic in r²SCAN, unlike the real metal; the moments lower that metal by about 40 meV per Sc atom), hcp Mg and tetragonal In.", "Our list of phases has no other structure of this formula, so none was compared."], "values": {"formation_energy_eV_per_atom": -0.136, "energy_above_hull_meV_per_atom": 106, "cohesive_energy_eV_per_atom": 2.45, "band_gap_eV": 0.0, "states_at_fermi_level_per_eV_per_atom": 0.67, "unenhanced_sommerfeld_coefficient_mJ_per_K2_per_mol_of_atoms": 1.58, "density_g_per_cm3": 3.43, "volume_Å3_per_atom": 22.54, "magnetic_order": "none", "dimensions_of_bonding": 3, "is_polar": true, "nearest_neighbours_Å": {"Mg–Mg": 2.96, "Sc–In": 3.0, "Mg–In": 3.05}, "neighbours": {"Sc": "3 In at 3.00 Å and 11 Mg at 3.11 to 3.53 Å", "Mg1": "6 Mg (3 at 2.96 and 3 at 3.09 Å), 1 In at 3.06 Å and 4 Sc (1 at 3.27 and 3 at 3.53 Å)", "Mg2": "7 Mg (3 at 2.96, 1 at 3.33 and 3 at 3.50 Å), 3 Sc at 3.11 Å and 1 In at 3.15 Å", "Mg3": "3 In at 3.05 Å, 7 Mg (3 at 3.09, 1 at 3.33 and 3 at 3.50 Å) and 4 Sc (1 at 3.31 and 3 at 3.51 Å)", "In": "3 Sc at 3.00 Å and 5 Mg (3 at 3.05, 1 at 3.06 and 1 at 3.15 Å)"}, "lowest_mixture_of_other_formulas": [{"formula": "ScMg2In", "space_group": "P4/mmm", "share_of_atoms": 0.8, "formation_energy_eV_per_atom": -0.302, "structure_is_from": "Alexandria"}, {"formula": "Mg", "share_of_atoms": 0.2}], "energy_above_that_mixture_meV_per_atom": 106}, "structure": {"cell": {"a": 4.921, "c": 16.123}, "sites": [["Sc", "3a", 0, 0, 0], ["Mg", "3a", 0, 0, 0.2031], ["Mg", "3a", 0, 0, 0.5883], ["Mg", "3a", 0, 0, 0.7947], ["In", "3a", 0, 0, 0.3928]], "relaxed_in": "r²SCAN", "before_relaxation": {"source": "a calculated one from the Alexandria database", "space_group": "Cm", "cell": {"a": 8.522, "b": 4.95, "c": 6.077, "beta": 117.18}, "sites": [["Sc", "2a", 0, 0, 0], ["Mg", "2a", 0.2036, 0, 0.6097], ["Mg", "2a", 0.591, 0, 0.7715], ["Mg", "2a", 0.7962, 0, 0.3885], ["In", "2a", 0.3939, 0, 0.1817]]}}, "notes_on_the_results": {"notes": ["DFT reaches this structure both by itself and after a learned potential has taken the relaxation's first steps. No distortion of lower symmetry was looked for, except any that an order of spins or orbitals brings, so the crystal may be unstable against one.", "The crystal's relaxation began in space group Cm with 5 atoms in the primitive cell, and ended within 0.03 Å of the higher symmetry of space group R3m.", "No lower state came from starting with parallel or opposed spins."]}, "run_times": {"relaxation_and_ground_state": ["The learned potential PET-MAD, first guess at the structure, which DFT may not use (5 atoms): 16 s on 4 vCPUs (Intel Xeon).", "r²SCAN single point, 5 runs (5 atoms): from 13 s (288 k-points, light settings) to 25 s (288 k-points, spin-polarised, light settings) on 4 vCPUs, summing to 91 s.", "r²SCAN single point, 3 runs (10 atoms, 144 k-points, spin-polarised, light settings): 8 to 13 s each on 16 vCPUs (AMD EPYC), summing to 32 s.", "r²SCAN relaxation, 4 runs (5 atoms): from 12 s (320 k-points, 6 steps) to 21 s (800 k-points, 5 steps) on 16 vCPUs (AMD EPYC), summing to 65 s.", "r²SCAN relaxation (5 atoms, 144 k-points, 6 steps): 20 s on 4 vCPUs (AMD EPYC).", "r²SCAN single point with band energies (5 atoms, 400 k-points, bands at 539 k-points): 11 s on 16 vCPUs (AMD EPYC).", "Together these used 37 vCPU-minutes."]}}